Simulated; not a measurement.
{"formula": "RbYScBr6", "space_group": "P-31c", "property": "a calculation that gave no result", "of": {"calculation": "a calculation of field gradients", "settings": {"element": "Br", "spin_orbit": false}}, "method": {"name": "a calculation of field gradients, for the crystal as relaxed in r²SCAN+rVV10", "program": "dft"}, "notes": ["The remaining notes are on the crystal's structure and ground state.", "Without a U, the gap in r²SCAN+rVV10 of a compound with moments on an open d shell can be several times too narrow.", "r²SCAN+rVV10 can choose the wrong magnetic order, or give one to a crystal that really has none."], "caution": "The crystal's structure or ground state is in some doubt; see the notes after the results.", "structure": {"cell": {"a": 7.115, "c": 14.871}, "sites": [["Rb", "2b", 0, 0, 0], ["Y", "2c", "1/3", "2/3", 0.25], ["Sc", "2d", "2/3", "1/3", 0.25], ["Br", "12i", 0.0055, 0.3719, 0.6413]], "relaxed_in": "r²SCAN+rVV10", "starting_structure": "a calculated one from the Alexandria database"}, "ground_state": {"method": "r²SCAN+rVV10", "program": "dft", "energy_above_hull_meV_per_atom": 59, "magnetic_order": "ferromagnetic", "kind_of_order_is_decided_in_this_method": false}, "notes_on_the_results": {"notes": ["The electrons settled in another state when they were calculated again.", "The remaining notes are on the crystal's structure and ground state.", "The magnetic order is undecided, since the lowest states are too close to rank with confidence. The spins lie 7.1 Å or more apart and hardly couple, so they would be paramagnetic at all but the lowest temperatures."]}, "run_times": {"this_calculation": ["r²SCAN+rVV10 single point with electric field gradients (18 atoms, 75 k-points, spin-polarised): 25 s on 16 vCPUs (Intel Xeon)."]}}